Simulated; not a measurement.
{"material": "V₂Ga₅ on 6H-SiC(000-1)", "family": "contacts to silicon carbide", "design": {"semiconductor": "6H-SiC", "face": "(000-1)", "contact": "V2Ga5"}, "name": "V₂Ga₅ on 6H-SiC(000-1)", "semiconductor": "6H-SiC", "semiconductor_face": "(000-1)", "contact": "V2Ga5", "contact_structure": "relaxed from COD 9008112", "contact_space_group": "P4/mbm", "spin": "none, so any magnetic order is left out", "terminating_element": null, "segregated_element": null, "method": "Periodic cells of alternating semiconductor and contact, each with two interfaces and its own orientation of the contact, which takes the strain. The learned potential PET-MAD chose each cell's endings and arrangement. Our DFT code then relaxed all but the semiconductor's middle in r²SCAN (PAW, 480 eV). A barrier joins r²SCAN's Fermi level to the bulk's HSE06 band edges through the electrostatic potential in that middle, with spin–orbit coupling in the valence edge. It is the named face's, and the interface energy is the mean of that face's and the opposite one's. The interface energy is against the bulk semiconductor and the strained contact, whose strain energy is the learned potential's, at the chemical potentials given, which are in the middle of any range that is left free, and against the pure element for any added atoms. That with no reservoir has each cell at the potentials that favour it least, of those that the two crystals allow. A relaxation has settled once its forces are under 0.12 eV/Å and the next step promises under 0.03 eV, or once they are under 0.35 eV/Å and two steps have gained under 0.03 eV.", "check_against_measurements": {"summary": "This method failed its comparison with measurements on such contacts. Against 8 published barriers of cleanly laid or reacted contacts on bare 6H-SiC, it was 0.39 eV off (root mean square), and 0.18 eV too high on average. Seven more, on oxygen-covered 3C-SiC, were 0.71 eV too low. Over all 15, the difference between two contacts was 0.51 eV off, which is worse than the 0.41 eV of predicting none, and had the right sign in only 12 of 23 pairs that differ by 0.2 eV or more. Most compounds, and interface energies, are unchecked. The calculated gaps are 0.11 to 0.14 eV under the measured ones in Hara's thesis (Kyoto University). So these values are this method's, and aren't known to be a real contact's.", "properties": {}}, "notes": ["on this polar face the barrier is rough, as the potential's slope in the semiconductor's middle is followed in a straight line to the face", "every interface is clean and at 0 K; the search lets the outer 3 to 4 Å of each crystal mix, which for a reactive metal can take up most or all of the contact, as that may be only 11 Å thick", "the search is short and can miss the lowest arrangement, and the barriers have no image lowering or band bending", "the k-mesh is shifted to leave out the zone's centre, so states at a band's very edge aren't sampled; a negative barrier means that the Fermi level lies in the band, and its size is rough", "VASP supplied the band edges' small steps from the k-mesh to the true extrema, and the spin–orbit shift", "the search could add or remove outer atoms, so the element that meets the contact needn't be the one that usually ends this face"], "electron_barrier_eV": 1.66, "hole_barrier_eV": 1.25, "hse06_band_gap_eV": 2.91, "interface_energy_J_per_m2": 1.72, "interface_energy_with_no_reservoir_J_per_m2": 1.81, "values_are": "means over the cells", "cells_without_a_result": 0, "barrier_standard_error_eV": 0.19, "barrier_standard_error_is": "from the 0.27 eV by which such a contact's cells usually scatter", "chemical_potentials_against_the_elements_eV": {"Si": -0.36, "C": -0.36, "V": -0.47, "Ga": -0.19}, "cells": [{"contact_face": "(110)", "contact_strains_percent": [0.4, -2.3], "area_angstrom2": 65.6, "formula": "C72Ga60Si72V24", "electron_barrier_eV": 1.54, "hole_barrier_eV": 1.37, "interface_energy_J_per_m2": 1.69, "rough_electron_barrier_at_the_opposite_face_eV": 1.09, "k_mesh": [6, 2, 1], "largest_force_eV_per_angstrom": 0.124, "relaxation_settled": true, "thickest_mixed_layer_angstrom": 0.0, "contact_atoms": 84, "contact_atoms_over_3.6_angstrom_from_the_semiconductors": 64, "structure_from_the_learned_potential": {"lattice_angstrom": [[4.615, 2.664, 0.0], [-6.153, 10.658, 0.0], [-1.32, 4.423, 41.904]], "species": ["Ga", "Ga", "Ga", "Ga", "V", "V", "V", "V", "Ga", "Ga", "Ga", "Ga", "Ga", "Ga", "Ga", "Ga", "V", "V", "Si", "Si", "Si", "Si", "Si", "Si", "Si", "Si", "C", "C", "C", "C", "C", "C", "C", "C", "Si", "Si", "Si", "Si", "Si", "Si", "Si", "Si", "C", "C", "C", "C", "C", "C", "C", "C", "Si", "Si", "Si", "Si", "Si", "Si", "Si", "Si", "C", "C", "C", "C", "C", "C", "C", "C", "Si", "Si", "Si", "Si", "Si", "Si", "Si", "Si", "C", "C", "C", "C", "C", "C", "C", "C", "Si", "Si", "Si", "Si", "Si", "Si", "Si", "Si", "C", "C", "C", "C", "C", "C", "C", "C", "Si", "Si", "Si", "Si", "Si", "Si", "Si", "Si", "C", "C", "C", "C", "C", "C", "C", "C", "Si", "Si", "Si", "Si", "Si", "Si", "Si", "Si", "C", "C", "C", "C", "C", "C", "C", "C", "Si", "Si", "Si", "Si", "Si", "Si", "Si", "Si", "C", "C", "C", "C", "C", "C", "C", "C", "Si", "Si", "Si", "Si", "Si", "Si", "Si", "Si", "C", "C", "C", "C", "C", "C", "C", "C", "V", "V", "Ga", "Ga", "Ga", "Ga", "Ga", "Ga", "Ga", "Ga", "V", "V", "V", "V", "Ga", "Ga", "Ga", "Ga", "Ga", "Ga", "Ga", "Ga", "Ga", "Ga", "Ga", "Ga", "V", "V", "V", "V", "Ga", "Ga", "Ga", "Ga", "Ga", "Ga", "Ga", "Ga", "V", "V", "Ga", "Ga", "Ga", "Ga", "V", "V", "Ga", "Ga", "Ga", "Ga", "Ga", "Ga", "Ga", "Ga", "V", "V", "V", "V", "Ga", "Ga", "Ga", "Ga", "Ga", "Ga", "Ga", "Ga"], "cartesian_positions_angstrom": [[-0.538, 2.376, -14.821], [1.792, 3.669, -14.821], [-1.282, 8.88, -14.732], [-3.718, 7.769, -14.732], [1.809, 6.276, -14.86], [1.728, 1.085, -14.858], [-0.478, 4.964, -14.84], [4.062, 2.424, -14.839], [-2.586, 5.886, -13.422], [-2.343, 10.799, -13.41], [-0.216, 7.011, -13.055], [-4.8, 9.627, -13.046], [1.131, 4.855, -12.67], [0.156, 1.211, -12.67], [-1.351, 3.798, -12.671], [2.611, 2.261, -12.669], [-2.606, 8.4, -12.438], [-0.172, 9.519, -12.432], [-0.01, 7.09, -10.458], [-4.634, 9.771, -10.459], [-1.552, 9.824, -10.425], [-3.038, 7.069, -10.424], [-1.526, 4.374, -10.348], [3.024, 1.821, -10.347], [1.508, 4.447, -10.31], [-0.011, 1.748, -10.309], [0.002, 8.886, -9.85], [-3.073, 8.884, -9.85], [-1.515, 6.173, -9.795], [-1.565, 11.591, -9.794], [1.516, 6.23, -9.731], [-4.616, 11.523, -9.728], [0.009, 3.517, -9.696], [3.048, 3.58, -9.697], [-3.067, 8.885, -7.919], [0.005, 8.891, -7.919], [-1.525, 6.21, -7.889], [-1.539, 11.564, -7.888], [1.527, 6.228, -7.848], [-4.612, 11.533, -7.846], [-0.001, 3.541, -7.82], [3.066, 3.56, -7.82], [-1.529, 7.997, -7.295], [-4.608, 8.002, -7.296], [-3.079, 5.347, -7.266], [-3.063, 10.649, -7.264], [-0.002, 5.328, -7.234], [-1.541, 13.323, -7.233], [1.538, 2.652, -7.219], [3.064, 5.337, -7.219], [-4.611, 7.996, -5.372], [-3.068, 10.652, -5.357], [-3.077, 5.34, -5.358], [-1.534, 7.997, -5.372], [-1.543, 2.669, -5.331], [-0.002, 5.332, -5.341], [0.002, -0.003, -5.34], [1.54, 2.658, -5.332], [-1.533, 11.542, -4.726], [1.545, 0.88, -4.718], [-0.002, 8.887, -4.734], [-3.074, 8.878, -4.734], [1.534, 6.227, -4.718], [-1.54, 6.224, -4.726], [3.077, 3.552, -4.713], [0.001, 3.554, -4.713], [-1.538, 11.546, -2.831], [1.538, 0.888, -2.831], [0.0, 8.882, -2.831], [-3.077, 8.882, -2.831], [1.538, 6.217, -2.831], [-1.538, 6.217, -2.831], [3.077, 3.553, -2.831], [0.0, 3.553, -2.831], [-3.077, 12.434, -2.204], [0.0, 1.776, -2.204], [-1.538, 9.77, -2.204], [-4.615, 9.77, -2.204], [0.0, 7.105, -2.204], [-3.077, 7.105, -2.204], [1.538, 4.441, -2.204], [-1.538, 4.441, -2.204], [-3.077, 12.434, -0.317], [0.0, 1.776, -0.317], [-1.538, 9.77, -0.317], [-4.615, 9.77, -0.317], [0.0, 7.105, -0.317], [-3.077, 7.105, -0.317], [1.538, 4.441, -0.317], [-1.538, 4.441, -0.317], [-4.615, 7.993, 0.307], [-3.077, 10.658, 0.307], [-3.077, 5.329, 0.307], [-1.538, 7.993, 0.307], [-1.538, 2.664, 0.307], [0.0, 5.329, 0.307], [0.0, 0.0, 0.307], [1.538, 2.664, 0.307], [-4.615, 7.993, 2.2], [-3.077, 10.658, 2.2], [-3.077, 5.329, 2.2], [-1.538, 7.993, 2.2], [-1.538, 2.664, 2.2], [0.0, 5.329, 2.2], [0.0, 0.0, 2.2], [1.538, 2.664, 2.2], [-3.077, 12.434, 2.831], [0.0, 1.776, 2.831], [-1.538, 9.77, 2.831], [-4.615, 9.77, 2.831], [0.0, 7.105, 2.831], [-3.077, 7.105, 2.831], [1.538, 4.441, 2.831], [-1.538, 4.441, 2.831], [-3.077, 12.434, 4.721], [0.001, 1.773, 4.722], [-1.541, 9.768, 4.72], [-4.616, 9.768, 4.725], [0.003, 7.103, 4.719], [-3.077, 7.107, 4.719], [1.537, 4.438, 4.722], [-1.538, 4.437, 4.718], [-1.543, 11.542, 5.35], [1.542, 0.887, 5.353], [-0.001, 8.882, 5.341], [-3.079, 8.883, 5.356], [1.542, 6.213, 5.35], [-1.538, 6.215, 5.336], [3.077, 3.552, 5.349], [-0.002, 3.546, 5.349], [-1.54, 6.212, 7.22], [-0.004, 8.88, 7.228], [-1.545, 11.537, 7.241], [-0.007, 3.544, 7.241], [3.08, 3.557, 7.241], [1.551, 0.888, 7.247], [1.542, 6.21, 7.244], [-3.08, 8.882, 7.253], [-0.004, 5.321, 7.837], [-3.081, 5.334, 7.846], [-1.535, 7.982, 7.849], [-6.142, 10.656, 7.844], [-0.011, 10.658, 7.86], [1.546, 2.67, 7.856], [-1.538, 2.651, 7.894], [-3.08, 10.659, 7.904], [-0.002, 5.315, 9.724], [-3.082, 5.338, 9.738], [-1.539, 13.298, 9.726], [-1.528, 7.974, 9.741], [-0.014, 10.664, 9.759], [1.508, 2.688, 9.752], [3.074, 5.309, 9.826], [-3.098, 10.652, 9.839], [1.514, 6.231, 10.32], [-3.068, 8.841, 10.344], [-0.012, 8.884, 10.35], [-1.537, 6.195, 10.352], [-0.015, 3.569, 10.376], [-1.547, 11.55, 10.418], [1.497, 0.928, 10.433], [3.101, 3.491, 10.448], [2.413, 2.069, 12.155], [0.071, 0.782, 12.185], [1.306, 6.534, 12.253], [-2.827, 8.37, 12.255], [-1.282, 5.676, 12.276], [-0.243, 9.221, 12.295], [0.094, 3.429, 12.523], [-1.495, 11.495, 12.655], [2.511, 4.504, 13.166], [-3.947, 10.363, 13.232], [-1.887, 4.198, 14.352], [0.366, 5.499, 14.36], [-1.798, 9.359, 14.382], [-4.147, 8.001, 14.387], [1.13, 1.645, 14.403], [3.626, 2.641, 14.42], [0.46, 8.067, 14.437], [-1.884, 6.798, 14.466], [-3.855, 10.234, 15.877], [-1.518, 11.513, 15.939], [0.097, 3.38, 15.946], [2.437, 4.661, 15.867], [-1.154, 5.556, 16.665], [1.174, 6.854, 16.673], [-2.587, 8.035, 16.684], [-0.254, 9.32, 16.662], [0.062, 0.785, 16.693], [2.374, 2.117, 16.69], [-3.018, 6.106, 18.479], [-0.709, 7.441, 18.479], [0.509, 2.685, 18.51], [2.825, 4.002, 18.512], [-4.229, 10.894, 18.515], [-1.911, 12.208, 18.512], [-0.771, 4.884, 19.289], [1.536, 6.216, 19.299], [-2.954, 8.665, 19.3], [-0.646, 9.998, 19.289], [-1.043, 2.685, 20.757], [1.268, 4.02, 20.757], [1.212, 1.448, 20.766], [3.523, 2.775, 20.765], [-1.858, 6.779, 20.752], [0.449, 8.114, 20.752], [-4.99, 9.528, 20.758], [-2.686, 10.859, 20.757], [-0.766, 4.888, 22.21], [1.541, 6.221, 22.204], [-2.95, 8.666, 22.215], [-0.643, 9.999, 22.22], [-4.231, 10.888, 23.011], [-1.918, 12.211, 23.009], [0.508, 2.677, 23.012], [2.821, 3.999, 23.014], [-3.009, 6.105, 23.024], [-0.704, 7.441, 23.024], [0.055, 0.775, 24.849], [2.363, 2.105, 24.849], [-2.565, 8.016, 24.836], [-0.248, 9.329, 24.839], [-1.146, 5.557, 24.84], [1.173, 6.871, 24.837], [-3.864, 10.25, 25.67], [-1.535, 11.546, 25.604], [0.13, 3.332, 25.608], [2.458, 4.629, 25.674]]}, "structure_relaxed_in_r2scan": {"lattice_angstrom": [[4.615, 2.664, 0.0], [-6.153, 10.658, 0.0], [-1.35, 4.438, 41.976]], "species": ["Ga", "Ga", "Ga", "Ga", "V", "V", "V", "V", "Ga", "Ga", "Ga", "Ga", "Ga", "Ga", "Ga", "Ga", "V", "V", "Si", "Si", "Si", "Si", "Si", "Si", "Si", "Si", "C", "C", "C", "C", "C", "C", "C", "C", "Si", "Si", "Si", "Si", "Si", "Si", "Si", "Si", "C", "C", "C", "C", "C", "C", "C", "C", "Si", "Si", "Si", "Si", "Si", "Si", "Si", "Si", "C", "C", "C", "C", "C", "C", "C", "C", "Si", "Si", "Si", "Si", "Si", "Si", "Si", "Si", "C", "C", "C", "C", "C", "C", "C", "C", "Si", "Si", "Si", "Si", "Si", "Si", "Si", "Si", "C", "C", "C", "C", "C", "C", "C", "C", "Si", "Si", "Si", "Si", "Si", "Si", "Si", "Si", "C", "C", "C", "C", "C", "C", "C", "C", "Si", "Si", "Si", "Si", "Si", "Si", "Si", "Si", "C", "C", "C", "C", "C", "C", "C", "C", "Si", "Si", "Si", "Si", "Si", "Si", "Si", "Si", "C", "C", "C", "C", "C", "C", "C", "C", "Si", "Si", "Si", "Si", "Si", "Si", "Si", "Si", "C", "C", "C", "C", "C", "C", "C", "C", "V", "V", "Ga", "Ga", "Ga", "Ga", "Ga", "Ga", "Ga", "Ga", "V", "V", "V", "V", "Ga", "Ga", "Ga", "Ga", "Ga", "Ga", "Ga", "Ga", "Ga", "Ga", "Ga", "Ga", "V", "V", "V", "V", "Ga", "Ga", "Ga", "Ga", "Ga", "Ga", "Ga", "Ga", "V", "V", "Ga", "Ga", "Ga", "Ga", "V", "V", "Ga", "Ga", "Ga", "Ga", "Ga", "Ga", "Ga", "Ga", "V", "V", "V", "V", "Ga", "Ga", "Ga", "Ga", "Ga", "Ga", "Ga", "Ga"], "cartesian_positions_angstrom": [[-0.535, 2.367, -14.85], [1.803, 3.647, -14.848], [-1.254, 8.87, -14.856], [-3.699, 7.771, -14.854], [1.801, 6.271, -14.917], [1.734, 1.053, -14.917], [-0.465, 4.955, -14.922], [4.082, 2.416, -14.923], [-2.555, 5.87, -13.484], [-2.329, 10.809, -13.479], [-0.164, 7.02, -13.079], [-4.752, 9.638, -13.063], [1.14, 4.834, -12.72], [0.162, 1.197, -12.716], [-1.335, 3.78, -12.719], [2.619, 2.259, -12.722], [-2.539, 8.318, -12.642], [-0.2, 9.59, -12.637], [-0.007, 7.092, -10.436], [-4.63, 9.774, -10.436], [-1.525, 9.761, -10.449], [-3.077, 7.122, -10.446], [-1.545, 4.392, -10.388], [3.032, 1.793, -10.385], [1.511, 4.444, -10.35], [-0.009, 1.748, -10.349], [0.01, 8.866, -9.784], [-3.085, 8.899, -9.785], [-1.543, 6.199, -9.814], [-1.555, 11.55, -9.814], [1.521, 6.218, -9.738], [-4.622, 11.53, -9.734], [-0.004, 3.526, -9.732], [3.054, 3.561, -9.732], [-3.076, 8.891, -7.89], [0.008, 8.878, -7.89], [-1.54, 6.214, -7.9], [-1.542, 11.545, -7.9], [1.529, 6.224, -7.857], [-4.614, 11.536, -7.855], [-0.002, 3.542, -7.848], [3.067, 3.556, -7.848], [-1.538, 7.993, -7.272], [-4.614, 7.994, -7.271], [-3.074, 5.335, -7.249], [-3.07, 10.657, -7.248], [-0.008, 5.328, -7.249], [-1.542, 13.315, -7.248], [1.536, 2.656, -7.231], [3.068, 5.331, -7.232], [-4.616, 7.993, -5.363], [-3.073, 10.657, -5.354], [-3.076, 5.332, -5.354], [-1.539, 7.993, -5.364], [-1.543, 2.665, -5.343], [-0.005, 5.329, -5.352], [-0.002, -0.005, -5.352], [1.537, 2.66, -5.342], [-1.536, 11.543, -4.721], [1.538, 0.883, -4.719], [-0.001, 8.882, -4.727], [-3.077, 8.88, -4.727], [1.534, 6.219, -4.72], [-1.54, 6.22, -4.722], [3.076, 3.551, -4.717], [-0.002, 3.553, -4.717], [-1.538, 11.546, -2.831], [1.538, 0.888, -2.831], [0.0, 8.882, -2.831], [-3.077, 8.882, -2.831], [1.538, 6.217, -2.831], [-1.538, 6.217, -2.831], [3.077, 3.553, -2.831], [0.0, 3.553, -2.831], [-3.077, 12.434, -2.204], [0.0, 1.776, -2.204], [-1.538, 9.77, -2.204], [-4.615, 9.77, -2.204], [0.0, 7.105, -2.204], [-3.077, 7.105, -2.204], [1.538, 4.441, -2.204], [-1.538, 4.441, -2.204], [-3.077, 12.434, -0.317], [0.0, 1.776, -0.317], [-1.538, 9.77, -0.317], [-4.615, 9.77, -0.317], [0.0, 7.105, -0.317], [-3.077, 7.105, -0.317], [1.538, 4.441, -0.317], [-1.538, 4.441, -0.317], [-4.615, 7.993, 0.307], [-3.077, 10.658, 0.307], [-3.077, 5.329, 0.307], [-1.538, 7.993, 0.307], [-1.538, 2.664, 0.307], [0.0, 5.329, 0.307], [0.0, 0.0, 0.307], [1.538, 2.664, 0.307], [-4.615, 7.993, 2.2], [-3.077, 10.658, 2.2], [-3.077, 5.329, 2.2], [-1.538, 7.993, 2.2], [-1.538, 2.664, 2.2], [0.0, 5.329, 2.2], [0.0, 0.0, 2.2], [1.538, 2.664, 2.2], [-3.077, 12.434, 2.831], [0.0, 1.776, 2.831], [-1.538, 9.77, 2.831], [-4.615, 9.77, 2.831], [0.0, 7.105, 2.831], [-3.077, 7.105, 2.831], [1.538, 4.441, 2.831], [-1.538, 4.441, 2.831], [-3.075, 12.435, 4.721], [0.003, 1.776, 4.721], [-1.539, 9.77, 4.72], [-4.613, 9.77, 4.724], [0.004, 7.105, 4.719], [-3.077, 7.108, 4.72], [1.539, 4.44, 4.722], [-1.536, 4.44, 4.718], [-1.54, 11.546, 5.351], [1.544, 0.889, 5.352], [0.0, 8.883, 5.341], [-3.075, 8.886, 5.356], [1.544, 6.216, 5.348], [-1.537, 6.218, 5.335], [3.081, 3.553, 5.349], [-0.0, 3.549, 5.348], [-1.537, 6.216, 7.218], [0.001, 8.882, 7.227], [-1.54, 11.541, 7.243], [-0.004, 3.55, 7.24], [3.084, 3.561, 7.24], [1.554, 0.891, 7.245], [1.544, 6.214, 7.241], [-3.077, 8.886, 7.252], [-0.002, 5.328, 7.836], [-3.076, 5.336, 7.842], [-1.531, 7.984, 7.845], [-6.137, 10.658, 7.851], [-0.006, 10.659, 7.857], [1.548, 2.674, 7.857], [-1.534, 2.656, 7.89], [-3.076, 10.664, 7.906], [-0.001, 5.323, 9.725], [-3.077, 5.334, 9.734], [-1.538, 13.302, 9.729], [-1.53, 7.98, 9.736], [-0.005, 10.662, 9.755], [1.514, 2.694, 9.746], [3.075, 5.311, 9.822], [-3.092, 10.66, 9.841], [1.518, 6.228, 10.322], [-3.068, 8.852, 10.344], [-0.007, 8.883, 10.343], [-1.536, 6.2, 10.358], [-0.011, 3.574, 10.38], [-1.535, 11.552, 10.425], [1.502, 0.942, 10.452], [3.111, 3.495, 10.451], [2.344, 2.067, 12.161], [0.041, 0.773, 12.176], [1.303, 6.538, 12.263], [-2.835, 8.383, 12.259], [-1.287, 5.692, 12.285], [-0.23, 9.201, 12.295], [0.07, 3.435, 12.498], [-1.503, 11.48, 12.599], [2.495, 4.51, 13.161], [-3.968, 10.37, 13.232], [-1.884, 4.211, 14.373], [0.328, 5.486, 14.372], [-1.802, 9.381, 14.384], [-4.192, 8.003, 14.385], [1.086, 1.629, 14.426], [3.584, 2.62, 14.435], [0.446, 8.057, 14.435], [-1.915, 6.817, 14.468], [-3.88, 10.229, 15.923], [-1.537, 11.498, 16.005], [0.07, 3.384, 15.996], [2.412, 4.658, 15.906], [-1.187, 5.562, 16.676], [1.162, 6.824, 16.686], [-2.63, 8.063, 16.699], [-0.273, 9.309, 16.671], [0.034, 0.781, 16.715], [2.347, 2.12, 16.715], [-3.036, 6.108, 18.484], [-0.728, 7.441, 18.484], [0.47, 2.694, 18.517], [2.784, 4.018, 18.513], [-4.246, 10.866, 18.514], [-1.932, 12.185, 18.519], [-0.783, 4.871, 19.259], [1.524, 6.206, 19.266], [-2.979, 8.676, 19.273], [-0.675, 10.013, 19.255], [-1.076, 2.699, 20.788], [1.244, 4.042, 20.787], [1.194, 1.45, 20.751], [3.506, 2.775, 20.749], [-1.878, 6.771, 20.751], [0.425, 8.111, 20.749], [-4.993, 9.516, 20.789], [-2.701, 10.842, 20.791], [-0.79, 4.888, 22.237], [1.514, 6.224, 22.229], [-2.968, 8.659, 22.232], [-0.661, 9.994, 22.235], [-4.254, 10.881, 23.01], [-1.942, 12.205, 23.004], [0.484, 2.676, 23.004], [2.797, 3.998, 23.008], [-3.033, 6.108, 23.041], [-0.725, 7.444, 23.041], [0.044, 0.775, 24.822], [2.347, 2.116, 24.822], [-2.596, 8.025, 24.846], [-0.263, 9.314, 24.852], [-1.179, 5.572, 24.849], [1.152, 6.862, 24.847], [-3.881, 10.255, 25.647], [-1.547, 11.53, 25.566], [0.097, 3.354, 25.564], [2.441, 4.634, 25.648]]}}, {"contact_face": "(100)", "contact_strains_percent": [3.6, 0.4], "area_angstrom2": 49.2, "formula": "C54Ga46Si54V16", "electron_barrier_eV": 1.79, "hole_barrier_eV": 1.12, "interface_energy_J_per_m2": 1.74, "rough_electron_barrier_at_the_opposite_face_eV": 1.15, "k_mesh": [6, 4, 1], "largest_force_eV_per_angstrom": 0.052, "relaxation_settled": true, "thickest_mixed_layer_angstrom": 0.0, "contact_atoms": 62, "contact_atoms_over_3.6_angstrom_from_the_semiconductors": 50, "structure_from_the_learned_potential": {"lattice_angstrom": [[4.615, 2.664, 0.0], [-4.615, 7.993, 0.0], [-2.367, 0.642, 42.948]], "species": ["Ga", "Ga", "Ga", "Ga", "V", "V", "Ga", "Ga", "Ga", "Ga", "Ga", "Ga", "Si", "Si", "Si", "Si", "Si", "Si", "C", "C", "C", "C", "C", "C", "Si", "Si", "Si", "Si", "Si", "Si", "C", "C", "C", "C", "C", "C", "Si", "Si", "Si", "Si", "Si", "Si", "C", "C", "C", "C", "C", "C", "Si", "Si", "Si", "Si", "Si", "Si", "C", "C", "C", "C", "C", "C", "Si", "Si", "Si", "Si", "Si", "Si", "C", "C", "C", "C", "C", "C", "Si", "Si", "Si", "Si", "Si", "Si", "C", "C", "C", "C", "C", "C", "Si", "Si", "Si", "Si", "Si", "Si", "C", "C", "C", "C", "C", "C", "Si", "Si", "Si", "Si", "Si", "Si", "C", "C", "C", "C", "C", "C", "Si", "Si", "Si", "Si", "Si", "Si", "C", "C", "C", "C", "C", "C", "Ga", "Ga", "Ga", "Ga", "Ga", "Ga", "V", "V", "Ga", "Ga", "Ga", "Ga", "V", "V", "Ga", "Ga", "Ga", "Ga", "Ga", "Ga", "V", "V", "Ga", "Ga", "Ga", "Ga", "V", "V", "Ga", "Ga", "Ga", "Ga", "Ga", "Ga", "V", "V", "Ga", "Ga", "Ga", "Ga", "V", "V", "Ga", "Ga", "Ga", "Ga", "Ga", "Ga", "V", "V"], "cartesian_positions_angstrom": [[1.571, 4.267, -15.415], [-0.761, 2.976, -15.213], [-3.03, 6.913, -14.845], [-0.757, 8.299, -14.769], [3.823, 3.021, -14.595], [1.5, 1.691, -14.596], [-1.712, 4.68, -13.106], [0.303, 6.53, -13.052], [1.77, 3.87, -12.835], [-0.28, 2.084, -12.707], [-3.616, 7.86, -12.624], [-1.534, 9.578, -12.616], [0.014, 7.086, -10.496], [-1.547, 4.458, -10.493], [1.551, 4.405, -10.399], [-3.114, 7.147, -10.364], [-0.012, 1.79, -10.329], [-1.539, 9.737, -10.28], [-1.548, 6.236, -9.846], [1.554, 6.204, -9.84], [-0.017, 3.589, -9.777], [0.017, 8.842, -9.754], [3.078, 3.538, -9.72], [1.519, 0.905, -9.678], [1.549, 6.218, -7.912], [-1.534, 6.225, -7.911], [-0.006, 3.569, -7.877], [0.009, 8.863, -7.862], [3.073, 3.55, -7.838], [1.528, 0.892, -7.817], [0.004, 5.347, -7.277], [-3.058, 5.322, -7.271], [-1.538, 2.671, -7.257], [-1.536, 7.988, -7.249], [-0.006, 10.642, -7.233], [1.525, 2.676, -7.233], [-3.068, 5.326, -5.361], [-1.535, 7.988, -5.349], [-1.538, 2.67, -5.353], [0.002, 5.337, -5.364], [-0.002, -0.007, -5.34], [1.533, 2.671, -5.34], [0.005, 8.874, -4.722], [1.539, 0.888, -4.721], [1.539, 6.218, -4.726], [-1.536, 6.215, -4.724], [3.076, 3.556, -4.72], [-0.003, 3.561, -4.723], [0.0, 8.882, -2.831], [1.538, 0.888, -2.831], [1.538, 6.217, -2.831], [-1.538, 6.217, -2.831], [3.077, 3.553, -2.831], [0.0, 3.553, -2.831], [-1.538, 9.77, -2.204], [0.0, 1.776, -2.204], [0.0, 7.105, -2.204], [-3.077, 7.105, -2.204], [1.538, 4.441, -2.204], [-1.538, 4.441, -2.204], [-1.538, 9.77, -0.317], [0.0, 1.776, -0.317], [0.0, 7.105, -0.317], [-3.077, 7.105, -0.317], [1.538, 4.441, -0.317], [-1.538, 4.441, -0.317], [-3.077, 5.329, 0.307], [-1.538, 7.993, 0.307], [-1.538, 2.664, 0.307], [0.0, 5.329, 0.307], [0.0, 0.0, 0.307], [1.538, 2.664, 0.307], [-3.077, 5.329, 2.2], [-1.538, 7.993, 2.2], [-1.538, 2.664, 2.2], [0.0, 5.329, 2.2], [0.0, 0.0, 2.2], [1.538, 2.664, 2.2], [-1.538, 9.77, 2.831], [0.0, 1.776, 2.831], [0.0, 7.105, 2.831], [-3.077, 7.105, 2.831], [1.538, 4.441, 2.831], [-1.538, 4.441, 2.831], [-1.543, 9.766, 4.727], [-0.003, 1.77, 4.726], [0.003, 7.106, 4.719], [-3.08, 7.108, 4.724], [1.542, 4.433, 4.721], [-1.532, 4.441, 4.719], [-0.005, 8.884, 5.35], [1.531, 0.888, 5.363], [1.546, 6.211, 5.33], [-1.538, 6.223, 5.338], [3.077, 3.543, 5.362], [0.004, 3.545, 5.344], [1.548, 6.201, 7.214], [-1.541, 6.228, 7.226], [0.005, 3.541, 7.236], [-0.01, 8.888, 7.244], [3.086, 3.536, 7.265], [1.526, 0.893, 7.266], [1.533, 7.982, 7.804], [-0.001, 5.323, 7.817], [-1.526, 2.648, 7.858], [-1.552, 8.011, 7.874], [1.54, 2.668, 7.904], [-4.609, 7.984, 7.928], [1.546, 7.964, 9.672], [0.002, 5.33, 9.698], [-1.522, 2.639, 9.764], [-1.558, 8.023, 9.785], [1.538, 2.682, 9.826], [-4.603, 7.977, 9.872], [-1.555, 6.224, 10.226], [1.547, 6.191, 10.278], [-0.02, 3.582, 10.367], [0.028, 8.826, 10.38], [3.086, 3.54, 10.453], [1.526, 0.918, 10.484], [-1.592, 6.198, 12.153], [0.347, 8.148, 12.224], [1.684, 5.921, 12.269], [-0.153, 3.826, 12.422], [1.241, 1.395, 12.511], [3.082, 3.54, 12.553], [-0.081, 6.389, 14.111], [-2.444, 5.015, 14.123], [-2.422, 7.722, 14.307], [-0.157, 9.141, 14.422], [2.164, 5.1, 14.838], [-0.178, 3.826, 15.044], [2.2, 2.4, 15.026], [-0.128, 1.05, 15.026], [0.838, 7.403, 16.35], [-1.44, 6.023, 16.348], [-0.494, 9.724, 16.87], [-2.792, 8.375, 16.808], [2.82, 3.975, 17.304], [0.51, 2.648, 17.314], [-0.827, 7.601, 18.446], [-3.12, 6.279, 18.447], [1.545, 6.182, 18.649], [-0.759, 4.843, 18.656], [-0.766, 10.192, 19.435], [-3.073, 8.857, 19.413], [1.491, 3.599, 19.618], [-0.818, 2.268, 19.617], [0.509, 7.98, 20.714], [-1.798, 6.647, 20.718], [1.831, 5.686, 21.239], [-0.477, 4.354, 21.239], [3.154, 3.398, 21.776], [0.847, 2.065, 21.77], [-0.139, 6.429, 22.868], [-2.448, 5.096, 22.869], [-0.18, 9.177, 23.058], [-2.49, 7.848, 23.062], [2.123, 5.188, 23.832], [-0.186, 3.859, 23.822], [2.16, 2.429, 24.037], [-0.136, 1.104, 24.036], [0.846, 7.406, 25.18], [-1.455, 6.063, 25.173], [-0.46, 9.668, 25.629], [-2.769, 8.34, 25.659], [2.811, 3.98, 26.141], [0.484, 2.682, 26.138], [-0.82, 7.641, 27.398], [-3.148, 6.308, 27.396]]}, "structure_relaxed_in_r2scan": {"lattice_angstrom": [[4.615, 2.664, 0.0], [-4.615, 7.993, 0.0], [-2.365, 0.636, 42.866]], "species": ["Ga", "Ga", "Ga", "Ga", "V", "V", "Ga", "Ga", "Ga", "Ga", "Ga", "Ga", "Si", "Si", "Si", "Si", "Si", "Si", "C", "C", "C", "C", "C", "C", "Si", "Si", "Si", "Si", "Si", "Si", "C", "C", "C", "C", "C", "C", "Si", "Si", "Si", "Si", "Si", "Si", "C", "C", "C", "C", "C", "C", "Si", "Si", "Si", "Si", "Si", "Si", "C", "C", "C", "C", "C", "C", "Si", "Si", "Si", "Si", "Si", "Si", "C", "C", "C", "C", "C", "C", "Si", "Si", "Si", "Si", "Si", "Si", "C", "C", "C", "C", "C", "C", "Si", "Si", "Si", "Si", "Si", "Si", "C", "C", "C", "C", "C", "C", "Si", "Si", "Si", "Si", "Si", "Si", "C", "C", "C", "C", "C", "C", "Si", "Si", "Si", "Si", "Si", "Si", "C", "C", "C", "C", "C", "C", "Ga", "Ga", "Ga", "Ga", "Ga", "Ga", "V", "V", "Ga", "Ga", "Ga", "Ga", "V", "V", "Ga", "Ga", "Ga", "Ga", "Ga", "Ga", "V", "V", "Ga", "Ga", "Ga", "Ga", "V", "V", "Ga", "Ga", "Ga", "Ga", "Ga", "Ga", "V", "V", "Ga", "Ga", "Ga", "Ga", "V", "V", "Ga", "Ga", "Ga", "Ga", "Ga", "Ga", "V", "V"], "cartesian_positions_angstrom": [[1.534, 4.324, -15.341], [-0.774, 2.995, -15.198], [-3.043, 6.925, -14.827], [-0.768, 8.313, -14.738], [3.77, 3.085, -14.589], [1.476, 1.744, -14.593], [-1.707, 4.677, -13.1], [0.251, 6.619, -13.047], [1.842, 3.782, -12.795], [-0.254, 2.086, -12.688], [-3.609, 7.851, -12.638], [-1.476, 9.486, -12.629], [0.017, 7.084, -10.492], [-1.546, 4.456, -10.49], [1.557, 4.394, -10.406], [-3.113, 7.149, -10.376], [-0.018, 1.789, -10.33], [-1.535, 9.733, -10.3], [-1.547, 6.235, -9.845], [1.553, 6.196, -9.838], [-0.018, 3.584, -9.768], [0.021, 8.841, -9.754], [3.081, 3.531, -9.712], [1.522, 0.904, -9.683], [1.548, 6.212, -7.911], [-1.536, 6.225, -7.911], [-0.007, 3.57, -7.874], [0.012, 8.86, -7.865], [3.076, 3.545, -7.838], [1.53, 0.893, -7.823], [0.001, 5.346, -7.271], [-3.058, 5.318, -7.267], [-1.538, 2.668, -7.252], [-1.536, 7.988, -7.246], [-0.002, 10.641, -7.23], [1.525, 2.675, -7.229], [-3.068, 5.324, -5.361], [-1.536, 7.988, -5.35], [-1.54, 2.668, -5.353], [0.001, 5.336, -5.362], [-0.002, -0.008, -5.341], [1.532, 2.669, -5.341], [0.005, 8.874, -4.722], [1.539, 0.887, -4.721], [1.538, 6.217, -4.725], [-1.538, 6.215, -4.724], [3.076, 3.554, -4.72], [-0.004, 3.56, -4.723], [0.0, 8.882, -2.831], [1.538, 0.888, -2.831], [1.538, 6.217, -2.831], [-1.538, 6.217, -2.831], [3.077, 3.553, -2.831], [0.0, 3.553, -2.831], [-1.538, 9.77, -2.204], [0.0, 1.776, -2.204], [0.0, 7.105, -2.204], [-3.077, 7.105, -2.204], [1.538, 4.441, -2.204], [-1.538, 4.441, -2.204], [-1.538, 9.77, -0.317], [0.0, 1.776, -0.317], [0.0, 7.105, -0.317], [-3.077, 7.105, -0.317], [1.538, 4.441, -0.317], [-1.538, 4.441, -0.317], [-3.077, 5.329, 0.307], [-1.538, 7.993, 0.307], [-1.538, 2.664, 0.307], [0.0, 5.329, 0.307], [0.0, 0.0, 0.307], [1.538, 2.664, 0.307], [-3.077, 5.329, 2.2], [-1.538, 7.993, 2.2], [-1.538, 2.664, 2.2], [0.0, 5.329, 2.2], [0.0, 0.0, 2.2], [1.538, 2.664, 2.2], [-1.538, 9.77, 2.831], [0.0, 1.776, 2.831], [0.0, 7.105, 2.831], [-3.077, 7.105, 2.831], [1.538, 4.441, 2.831], [-1.538, 4.441, 2.831], [-1.543, 9.768, 4.728], [-0.002, 1.772, 4.727], [0.004, 7.107, 4.722], [-3.079, 7.11, 4.725], [1.544, 4.434, 4.724], [-1.532, 4.441, 4.722], [-0.004, 8.887, 5.35], [1.532, 0.89, 5.364], [1.547, 6.211, 5.336], [-1.536, 6.224, 5.339], [3.079, 3.544, 5.366], [0.005, 3.546, 5.348], [1.549, 6.201, 7.22], [-1.54, 6.228, 7.226], [0.009, 3.542, 7.24], [-0.006, 8.891, 7.244], [3.088, 3.539, 7.27], [1.531, 0.897, 7.267], [1.535, 7.983, 7.804], [-0.001, 5.323, 7.822], [-1.522, 2.65, 7.867], [-1.549, 8.013, 7.871], [1.541, 2.671, 7.913], [-4.604, 7.988, 7.927], [1.55, 7.971, 9.669], [0.005, 5.333, 9.703], [-1.518, 2.642, 9.774], [-1.555, 8.024, 9.779], [1.539, 2.682, 9.841], [-4.6, 7.984, 9.871], [-1.551, 6.227, 10.232], [1.549, 6.198, 10.276], [-0.016, 3.585, 10.399], [0.031, 8.832, 10.373], [3.088, 3.542, 10.473], [1.531, 0.918, 10.503], [-1.602, 6.237, 12.148], [0.346, 8.184, 12.212], [1.66, 5.966, 12.24], [-0.221, 3.899, 12.426], [1.26, 1.371, 12.538], [3.12, 3.485, 12.56], [-0.066, 6.346, 14.097], [-2.426, 4.987, 14.107], [-2.416, 7.702, 14.284], [-0.162, 9.133, 14.386], [2.172, 5.084, 14.756], [-0.171, 3.814, 15.042], [2.177, 2.427, 14.923], [-0.137, 1.09, 14.921], [0.824, 7.415, 16.323], [-1.447, 6.025, 16.336], [-0.502, 9.718, 16.804], [-2.814, 8.396, 16.751], [2.818, 3.971, 17.265], [0.488, 2.678, 17.275], [-0.84, 7.62, 18.405], [-3.13, 6.3, 18.407], [1.533, 6.2, 18.641], [-0.762, 4.844, 18.615], [-0.774, 10.192, 19.372], [-3.088, 8.872, 19.341], [1.514, 3.586, 19.582], [-0.813, 2.247, 19.578], [0.501, 7.985, 20.673], [-1.797, 6.636, 20.67], [1.826, 5.689, 21.2], [-0.483, 4.361, 21.186], [3.152, 3.392, 21.724], [0.837, 2.074, 21.722], [-0.143, 6.449, 22.839], [-2.459, 5.11, 22.841], [-0.186, 9.179, 23.023], [-2.486, 7.834, 23.045], [2.125, 5.176, 23.762], [-0.193, 3.862, 23.754], [2.151, 2.432, 23.985], [-0.129, 1.115, 23.982], [0.83, 7.42, 25.14], [-1.468, 6.07, 25.135], [-0.482, 9.686, 25.593], [-2.785, 8.352, 25.626], [2.812, 3.971, 26.085], [0.481, 2.684, 26.074], [-0.823, 7.624, 27.356], [-3.134, 6.29, 27.362]]}}], "notes_on_the_results": {"notes": ["the search could add or remove atoms at the chemical potentials given, as if from a reservoir, and the interface energy includes what that gained; had the two crystals been their only source, with pure elements left over, the same cells would give 1.81 J/m², or less if those elements reacted in turn"]}, "run_times": ["structure search with the learned potential PET-MAD, 2 runs (170 to 228 atoms): 1,046 to 1,212 s each on 16 vCPUs (AMD EPYC).", "r²SCAN relaxation in our DFT code, 2 runs (170 to 228 atoms): 422 to 1,114 s each on 16 vCPUs (Intel Xeon).", "r²SCAN single point in our DFT code (228 atoms): 1,202 s on 16 vCPUs (AMD EPYC).", "r²SCAN single point in our DFT code (170 atoms): 319 s on 16 vCPUs (Intel Xeon)."]}